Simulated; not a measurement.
{"material": "amorphous In₀.₆Sc₀.₄O₁.₅ on GaN", "family": "amorphous insulators on GaN and silicon carbide", "design": {"channel": "GaN", "host": "In", "guest": "Sc", "share": 0.4, "nitrogen": 0}, "what": "one cell of amorphous In₀.₆Sc₀.₄O₁.₅", "formula": "In28Sc18O69", "method": "Quenched from the melt with the learned potential PET-MAD, which also gave the vibrations, and relaxed with its cell in r²SCAN (our DFT code). The gap with vibrations is from one snapshot, so its difference from the gap at rest is noisy. A gap is at Γ. It passes over one filled level for every 20 anions, and up to as many empty ones that are spread over fewer than ten atoms. The optical permittivity is from r²SCAN in VASP.", "check_against_measurements": {"summary": "Barriers for holes were compared with 18 photoemission values from three groups, mostly of simple oxides on GaN. A change of insulator within one group's values was 0.63 eV off, against 1.03 eV for predicting no change, but among the metal oxides alone it was hardly better than predicting no change. Barriers for electrons failed the same check (1.6 eV off, no better than no change), and oxynitrides, the interface's own dipole and the other properties are unchecked.", "properties": {"barrier for holes": {"bar": "missed, with an error in a change of 0.63 eV, where 0.5 was allowed and predicting no change gives 1.03", "least_change_taken_as_resolved": "0.65 eV"}}, "failed": {"barrier for electrons": "an error in a change of 1.63 eV, against a bar of 0.50 and 1.60 for predicting no change"}}, "known_limit": "Against 12 measured cases on GaN and SiC, ten of this method's conduction edges were within about 0.8 eV, as often high as low. MgO's was about 3 eV too low, and that of an oxide of Al and Ti 1.5 eV too high. So a change in the barrier for electrons between insulators was no better than predicting none.", "caveats": ["By our own rule, a cell is partly crystallised if its cations' strongest Bragg peak is over half a perfect crystal's. Glassy ones have 0.15 to 0.4 of it, and some lie between.", "The hybrid's gaps of these glasses can miss those of real films by about 2 eV either way. Silica's is 9.9 eV against a measured 8.9 (Afanas'ev and Stesmans, 2000), and MgO's barriers on GaN are 2.3 eV for holes and 0.1 for electrons, against a measured 1.2 and 2.8 (Supardan and colleagues, 2019)."], "quench_ps": 14.4, "partly_crystallised": false, "density_g_cm3": 5.388, "optical_permittivity_zz": 4.17, "gap_ev": {"r2scan": 2.137, "hse06": 3.107, "dielectric_dependent_pbe0": 3.745, "dielectric_dependent_pbe0_with_vibrations": 3.586}, "cations": {"In": {"anions_around": 5.179, "median_bond_angstrom": 2.14}, "Sc": {"anions_around": 5.778, "median_bond_angstrom": 2.113}}, "largest_force_left_ev_angstrom": 0.059, "structure_from_learned_potential": {"lattice_angstrom": [[11.651, 0.0, 0.0], [0.0, 11.651, 0.0], [0.0, 0.0, 11.651]], "sites_fractional": [["Sc", 0.2582, 0.1195, 0.4825], ["In", 0.6404, 0.8418, 0.8376], ["In", 0.7943, 0.0471, 0.9595], ["In", 0.7687, 0.8787, 0.4113], ["In", 0.99, 0.5038, 0.7929], ["O", 0.4771, 0.1156, 0.4464], ["O", 0.1156, 0.4833, 0.9278], ["O", 0.3158, 0.0082, 0.5969], ["In", 0.9458, 0.0828, 0.1946], ["Sc", 0.4704, 0.3074, 0.6207], ["O", 0.3962, 0.4858, 0.9395], ["O", 0.7629, 0.2687, 0.7939], ["In", 0.3349, 0.3863, 0.0707], ["O", 0.6813, 0.9972, 0.5295], ["O", 0.4454, 0.7693, 0.2117], ["O", 0.9096, 0.6508, 0.7343], ["O", 0.2685, 0.2536, 0.9765], ["O", 0.6134, 0.6527, 0.788], ["O", 0.1168, 0.2636, 0.4768], ["In", 0.376, 0.4835, 0.3243], ["O", 0.9148, 0.8893, 0.5427], ["Sc", 0.0998, 0.2651, 0.002], ["In", 0.2096, 0.013, 0.1744], ["In", 0.307, 0.7176, 0.112], ["O", 0.7657, 0.708, 0.4817], ["O", 0.6645, 0.1842, 0.2964], ["Sc", 0.9259, 0.8244, 0.84], ["O", 0.5374, 0.5583, 0.3191], ["O", 0.1688, 0.4981, 0.6865], ["In", 0.4692, 0.704, 0.6836], ["O", 0.4445, 0.8738, 0.4581], ["Sc", 0.8042, 0.9844, 0.6617], ["In", 0.7804, 0.6132, 0.9839], ["O", 0.8681, 0.4691, 0.9179], ["O", 0.0022, 0.5144, 0.2749], ["O", 0.2873, 0.9947, 0.8672], ["O", 0.48, 0.0685, 0.1469], ["Sc", 0.0179, 0.9135, 0.3984], ["O", 0.8805, 0.0281, 0.3606], ["Sc", 0.7745, 0.3337, 0.9668], ["O", 0.7767, 0.8242, 0.7153], ["In", 0.1868, 0.8557, 0.8865], ["O", 0.0329, 0.8487, 0.9741], ["In", 0.9667, 0.8082, 0.1341], ["In", 0.2633, 0.5521, 0.8392], ["O", 0.2945, 0.7119, 0.6409], ["O", 0.6905, 0.6523, 0.1387], ["O", 0.9098, 0.0013, 0.8241], ["O", 0.9028, 0.7831, 0.3056], ["In", 0.0733, 0.5423, 0.1017], ["In", 0.94, 0.1867, 0.7921], ["O", 0.2933, 0.0459, 0.3243], ["O", 0.0986, 0.1301, 0.1048], ["O", 0.3103, 0.5384, 0.1661], ["O", 0.9183, 0.2192, 0.9731], ["O", 0.9598, 0.2413, 0.2847], ["In", 0.8697, 0.6122, 0.3666], ["Sc", 0.6139, 0.496, 0.4766], ["O", 0.6871, 0.0221, 0.812], ["O", 0.3009, 0.2432, 0.6454], ["O", 0.7447, 0.4831, 0.3464], ["O", 0.2115, 0.4691, 0.4027], ["O", 0.404, 0.5332, 0.7149], ["O", 0.737, 0.4974, 0.6106], ["O", 0.84, 0.9701, 0.1094], ["Sc", 0.6433, 0.1642, 0.467], ["O", 0.009, 0.6066, 0.4863], ["O", 0.1068, 0.041, 0.4695], ["In", 0.2943, 0.1633, 0.8161], ["In", 0.0094, 0.7409, 0.601], ["In", 0.9629, 0.155, 0.4704], ["O", 0.0598, 0.9369, 0.2294], ["O", 0.9587, 0.3598, 0.6875], ["O", 0.1321, 0.7949, 0.456], ["O", 0.5381, 0.3417, 0.7717], ["O", 0.426, 0.4367, 0.4982], ["O", 0.3286, 0.6555, 0.4133], ["In", 0.6102, 0.8075, 0.1374], ["Sc", 0.4965, 0.9953, 0.5933], ["In", 0.1402, 0.6366, 0.3589], ["Sc", 0.49, 0.7242, 0.3795], ["O", 0.6212, 0.8746, 0.3039], ["O", 0.646, 0.4781, 0.9788], ["O", 0.5481, 0.8775, 0.9888], ["Sc", 0.5357, 0.4933, 0.8442], ["O", 0.8175, 0.2631, 0.4738], ["O", 0.0784, 0.8134, 0.7464], ["O", 0.9336, 0.6439, 0.0713], ["O", 0.5482, 0.1488, 0.6526], ["O", 0.1396, 0.6973, 0.1865], ["O", 0.2914, 0.9, 0.0706], ["O", 0.2735, 0.7046, 0.932], ["In", 0.1348, 0.3255, 0.6467], ["In", 0.7965, 0.317, 0.3043], ["In", 0.2795, 0.8486, 0.531], ["Sc", 0.785, 0.3377, 0.6306], ["O", 0.4568, 0.1343, 0.8923], ["O", 0.5077, 0.8723, 0.7162], ["O", 0.7316, 0.3486, 0.1417], ["O", 0.6715, 0.1812, 0.9968], ["O", 0.5544, 0.6523, 0.5352], ["O", 0.4805, 0.3561, 0.1778], ["O", 0.1164, 0.226, 0.8075], ["In", 0.4693, 0.9942, 0.3121], ["In", 0.6202, 0.491, 0.1708], ["O", 0.1424, 0.3725, 0.1408], ["O", 0.6192, 0.3259, 0.5292], ["In", 0.0915, 0.3625, 0.319], ["Sc", 0.4238, 0.9971, 0.9902], ["Sc", 0.5853, 0.2102, 0.1481], ["Sc", 0.302, 0.5488, 0.5652], ["Sc", 0.6021, 0.1788, 0.8171], ["Sc", 0.743, 0.6642, 0.6481], ["O", 0.781, 0.7881, 0.9446], ["O", 0.8906, 0.1326, 0.6321]]}, "structure_after_r2scan": {"lattice_angstrom": [[11.715, 0.073, -0.064], [0.073, 11.795, -0.122], [-0.064, -0.122, 11.439]], "sites_fractional": [["Sc", 0.2568, 0.1216, 0.4841], ["In", 0.6415, 0.8458, 0.8398], ["In", 0.7951, 0.0541, 0.9599], ["In", 0.7696, 0.8788, 0.4078], ["In", 0.9875, 0.5057, 0.7941], ["O", 0.4807, 0.1143, 0.4453], ["O", 0.119, 0.4883, 0.9224], ["O", 0.3188, 0.0162, 0.606], ["In", 0.9474, 0.0815, 0.1964], ["Sc", 0.4706, 0.3083, 0.62], ["O", 0.3963, 0.4881, 0.9393], ["O", 0.7634, 0.2661, 0.7928], ["In", 0.3323, 0.3854, 0.064], ["O", 0.6808, 0.9959, 0.5297], ["O", 0.4511, 0.755, 0.208], ["O", 0.909, 0.6519, 0.7352], ["O", 0.2715, 0.2495, 0.9712], ["O", 0.6131, 0.6568, 0.7929], ["O", 0.1187, 0.2638, 0.4736], ["In", 0.376, 0.4777, 0.3187], ["O", 0.9138, 0.8857, 0.5436], ["Sc", 0.1035, 0.2547, 0.0025], ["In", 0.2077, 0.0064, 0.1748], ["In", 0.3066, 0.7132, 0.1124], ["O", 0.7648, 0.7096, 0.4781], ["O", 0.6641, 0.1878, 0.2979], ["Sc", 0.9246, 0.824, 0.8448], ["O", 0.5353, 0.5554, 0.3198], ["O", 0.1724, 0.4984, 0.6798], ["In", 0.4686, 0.7062, 0.6881], ["O", 0.4374, 0.8741, 0.4571], ["Sc", 0.8064, 0.9822, 0.6624], ["In", 0.7811, 0.6139, 0.9838], ["O", 0.8666, 0.4669, 0.9176], ["O", 0.9973, 0.5127, 0.2672], ["O", 0.2778, 0.9956, 0.8752], ["O", 0.4792, 0.0724, 0.146], ["Sc", 0.0195, 0.9145, 0.4044], ["O", 0.883, 0.0292, 0.364], ["Sc", 0.7761, 0.3339, 0.9673], ["O", 0.7768, 0.8241, 0.7173], ["In", 0.1858, 0.8542, 0.8883], ["O", 0.0343, 0.8556, 0.9781], ["In", 0.9684, 0.807, 0.1346], ["In", 0.2643, 0.5542, 0.8357], ["O", 0.2952, 0.7145, 0.6437], ["O", 0.6997, 0.651, 0.1474], ["O", 0.9091, 0.0001, 0.8252], ["O", 0.9021, 0.7837, 0.3038], ["In", 0.0746, 0.541, 0.0984], ["In", 0.9421, 0.1845, 0.7901], ["O", 0.2934, 0.0473, 0.3254], ["O", 0.0999, 0.1263, 0.108], ["O", 0.3015, 0.536, 0.1624], ["O", 0.9195, 0.2187, 0.9736], ["O", 0.9591, 0.2421, 0.2852], ["In", 0.8669, 0.6136, 0.3593], ["Sc", 0.6119, 0.4949, 0.4783], ["O", 0.6867, 0.0223, 0.8113], ["O", 0.3022, 0.2458, 0.642], ["O", 0.7441, 0.4826, 0.3495], ["O", 0.2112, 0.4688, 0.3987], ["O", 0.4072, 0.5364, 0.7137], ["O", 0.7339, 0.5011, 0.615], ["O", 0.8389, 0.975, 0.1093], ["Sc", 0.6452, 0.1633, 0.4709], ["O", 0.0084, 0.6079, 0.4804], ["O", 0.1084, 0.0413, 0.4777], ["In", 0.294, 0.1538, 0.8062], ["In", 0.0074, 0.7383, 0.6007], ["In", 0.9651, 0.1586, 0.4708], ["O", 0.06, 0.9361, 0.2329], ["O", 0.9595, 0.3604, 0.687], ["O", 0.1344, 0.7957, 0.4611], ["O", 0.5374, 0.3421, 0.7757], ["O", 0.4265, 0.4363, 0.4967], ["O", 0.3286, 0.6511, 0.4113], ["In", 0.6111, 0.8015, 0.1362], ["Sc", 0.5004, 0.9963, 0.593], ["In", 0.1421, 0.6374, 0.3592], ["Sc", 0.4846, 0.7212, 0.3814], ["O", 0.6196, 0.8793, 0.3013], ["O", 0.6477, 0.4816, 0.9809], ["O", 0.5444, 0.8746, 0.9897], ["Sc", 0.5358, 0.4959, 0.845], ["O", 0.8191, 0.2649, 0.4779], ["O", 0.0754, 0.8147, 0.7473], ["O", 0.9413, 0.648, 0.0563], ["O", 0.5514, 0.1521, 0.6487], ["O", 0.1387, 0.6977, 0.1865], ["O", 0.2979, 0.8944, 0.076], ["O", 0.2741, 0.7056, 0.9296], ["In", 0.1358, 0.3272, 0.6475], ["In", 0.7955, 0.3166, 0.307], ["In", 0.2769, 0.8564, 0.5436], ["Sc", 0.7838, 0.3432, 0.6338], ["O", 0.4565, 0.1218, 0.8817], ["O", 0.5088, 0.8735, 0.7143], ["O", 0.7289, 0.3485, 0.1428], ["O", 0.6692, 0.1857, 0.996], ["O", 0.5556, 0.6536, 0.5377], ["O", 0.4757, 0.3575, 0.1789], ["O", 0.1171, 0.2213, 0.8025], ["In", 0.4684, 0.994, 0.3103], ["In", 0.6232, 0.4929, 0.1729], ["O", 0.1392, 0.3693, 0.1361], ["O", 0.6202, 0.3275, 0.5311], ["In", 0.089, 0.3641, 0.3161], ["Sc", 0.4215, 0.9952, 0.9906], ["Sc", 0.5818, 0.2123, 0.1492], ["Sc", 0.3034, 0.5498, 0.5625], ["Sc", 0.6008, 0.1791, 0.8179], ["Sc", 0.7389, 0.6679, 0.6456], ["O", 0.7794, 0.788, 0.9506], ["O", 0.8926, 0.1252, 0.6302]]}, "run_times": ["r²SCAN and HSE06 on the channel's crystal in our DFT code (4 atoms): 11 s on 16 vCPUs (Intel Xeon).", "melt, quench and vibrations of the glass with PET-MAD, 6 runs (115 atoms): 2,616 to 2,950 s each on 4 vCPUs (AMD EPYC).", "r²SCAN relaxation of the glass in our DFT code, 6 runs (115 atoms): 189 to 421 s each on 16 vCPUs (AMD EPYC, Intel Xeon).", "levels of the glass in our DFT code, once with HSE06 and twice with dielectric-dependent PBE0, 6 runs (115 atoms): 357 to 938 s each on 16 vCPUs (AMD EPYC, Intel Xeon).", "melt and quench of the insulator on the channel with PET-MAD, 10 runs (297 atoms): 809 to 1,800 s each on 16 vCPUs (AMD EPYC, Intel Xeon).", "r²SCAN relaxation of the stack in our DFT code, 10 runs (387 atoms): 400 to 753 s each on 16 vCPUs (AMD EPYC, Intel Xeon)."]}